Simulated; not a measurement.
{"formula": "Bi3In5S12", "space_group": "C2/m", "property": "band gap", "method": {"name": "HSE06, without phonons or spin–orbit coupling, but for the values that name the coupling", "program": "dft", "known_error": "In our tests on 150 semiconductors to which it gave 1 to 4 eV, HSE06 missed the measured gap by 0.3 eV on average, and was up to about 1 eV too narrow in ionic ones."}, "notes": ["HSE06's band edges were sought on its k-mesh, at points where the ground state's bands lie at or near their edges, and where its own levels pointed to a narrower gap. So a place that symmetry doesn't fix is usually taken from those bands, and is only rough.", "In our tests on 16 gaps under 4 eV, HSE06 with the coupling was 0.2 eV narrower than measured on average, and it can be 1 eV narrower in an ionic crystal.", "Coordinates of k are in the reciprocal axes of the conventional cell."], "caution": "The crystal's structure or ground state is in some doubt; see the notes after the results.", "structure": {"cell": {"a": 33.419, "b": 3.892, "c": 14.47, "beta": 90.38}, "sites": [["Bi", "4i", 0.1345, 0, 0.4852], ["Bi", "4i", 0.3228, 0, 0.7699], ["Bi", "4i", 0.447, 0, 0.2904], ["In", "2a", 0, 0, 0], ["In", "2c", 0, 0, 0.5], ["In", "4i", 0.0698, 0, 0.2199], ["In", "4i", 0.2179, 0, 0.916], ["In", "4i", 0.3265, 0, 0.28], ["In", "4i", 0.4021, 0, 0.0059], ["S", "4i", 0.0057, 0, 0.3187], ["S", "4i", 0.0621, 0, 0.9015], ["S", "4i", 0.1144, 0, 0.6816], ["S", "4i", 0.1251, 0, 0.1029], ["S", "4i", 0.1931, 0, 0.3481], ["S", "4i", 0.2216, 0, 0.7372], ["S", "4i", 0.2277, 0, 0.0902], ["S", "4i", 0.3184, 0, 0.4591], ["S", "4i", 0.3376, 0, 0.1015], ["S", "4i", 0.397, 0, 0.6897], ["S", "4i", 0.4473, 0, 0.473], ["S", "4i", 0.4661, 0, 0.8946]], "relaxed_in": "r²SCAN", "starting_structure": "a calculated one from the Materials Project"}, "values": {"band_gap_eV": 2.09, "gap_type": "indirect", "valence_top_at": "near k = (0.95, 0.1, 0.01)", "conduction_bottom_at": "zone-boundary point k = (0, 0, 0.5)", "least_direct_gap_eV": 2.16, "least_direct_gap_at": "near k = (0.33, 0, −0.33)", "band_gap_with_spin_orbit_eV": 1.96}, "ground_state": {"method": "r²SCAN", "program": "dft", "energy_above_hull_meV_per_atom": 10, "band_gap_eV": 1.65, "band_gap_with_spin_orbit_eV": 1.53, "magnetic_order": "none"}, "notes_on_the_results": {"notes": ["HSE06 with spin–orbit coupling gave no result. By the plan of the DFT code, the quick way to the hybrid's levels with spin–orbit coupling needs more memory than this cell's run had here, and no run with more gave a result. Another build or program may need far less.", "The gap with spin–orbit coupling is HSE06's, less the 0.13 eV that the coupling takes from the gap in r²SCAN on this structure.", "The remaining notes are on the crystal's structure and ground state.", "The ground state's band edges weren't searched for again with spin–orbit coupling, so its gap with that may be too wide."]}, "run_times": {"this_property": ["HSE06 single point with band energies, 2 runs (40 atoms, 10 k-points): 4.2 min (bands at 4 k-points) and 6.3 min (bands at 2 k-points) on 32 vCPUs (AMD EPYC).", "The DFT code, check of an input that wasn't run, unfinished: 40 s on 32 vCPUs (Intel Xeon).", "r²SCAN+SOC single point with band energies (40 atoms, 20 k-points, with a search for the band edges): 4.5 h on 16 vCPUs (AMD EPYC).", "Together these used 77 vCPU-hours.", "Of these, the runs added for a study of the band edges with spin–orbit coupling used 71 vCPU-hours."]}}